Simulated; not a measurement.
{"series": "Permittivity and gap: perovskite SrTiO₃ with 1 M for Ti and 1 N for O in 4 formula units, in the lowest arrangement found, stress-free", "what_changes": "M", "about": "These values are gathered from the members' own records, and the series may have further members that aren't given here. A pair of members is compared in the methods that have both. The methods disagree on it if two put it in opposite orders, each by more than any stated margin, and it's otherwise too close to tell if one is within that margin. Signs are counted likewise. A percentage is null where the mean size is within the margin. Agreement between methods doesn't show that they're right.", "quantities": [{"quantity": "1000 over the mean static permittivity", "methods_and_checks": ["DFT in VASP at 0 K, in small ordered cells, from structures that the learned potential PET-MAD proposed. Each functional has its own relaxations. A ferroelectric cell's permittivity is that of one frozen domain. So a dopant or strain that makes it more polar can lower it here, and yet raise it at room temperature, by bringing the Curie point nearer. No such permittivity has a check against measurements. Of the checks against measurements that bear on such cells, r²SCAN+rVV10 passed 2 and missed 3, as the members' records say. It missed the check of changes with doping and alloying. A doped cell is one arrangement in one shape of cell, either of which can decide the sign of a change. Undoped SrTiO₃ is slightly ferroelectric here in r²SCAN+rVV10 and PBEsol, but not in the LDA, so a change that undoes this can raise its permittivity. The real crystal isn't polar even when cold, because of its ions' quantum motion, which is left out here."], "members": [{"member": "Nb", "note": "By formal charges, its ions' shifts give a polarisation in µC/cm² of 20.6 in r²SCAN+rVV10, 19.7 in PBEsol and 15.4 in the LDA. Its own record lists a doubt.", "r²SCAN+rVV10": 5.1, "PBEsol": 2.6, "LDA": 5.1}, {"member": "Ta", "note": "By formal charges, its ions' shifts give a polarisation in µC/cm² of 9.1 in r²SCAN+rVV10, 10.1 in PBEsol and 6.4 in the LDA. Its own record lists a doubt.", "r²SCAN+rVV10": 6.9, "PBEsol": 5.5, "LDA": 6.5}], "agreement": {"margin": 0.3, "all methods": {"on_each_member's_sign": {"agree": 2, "disagree": 0}, "on_each_pair's_order": {"agree": 1, "disagree": 0}}, "PBEsol against r²SCAN+rVV10": {"on_each_member's_sign": {"agree": 2, "disagree": 0}, "on_each_pair's_order": {"agree": 1, "disagree": 0}, "mean_difference": -1.95, "mean_absolute_difference_as_percent_of_the_mean_size": 32.5, "mean_absolute_difference_in_changes_between_members_as_percent_of_their_mean_size": 61.1}, "LDA against r²SCAN+rVV10": {"on_each_member's_sign": {"agree": 2, "disagree": 0}, "on_each_pair's_order": {"agree": 1, "disagree": 0}, "mean_difference": -0.2, "mean_absolute_difference_as_percent_of_the_mean_size": 3.3, "mean_absolute_difference_in_changes_between_members_as_percent_of_their_mean_size": 22.2}}}, {"quantity": "the permittivity between fields of ±1 MV/cm along the most polarisable axis", "methods_and_checks": ["DFT in VASP at 0 K, in small ordered cells, from structures that the learned potential PET-MAD proposed. Each functional has its own relaxations. Of the checks against measurements that bear on such cells, r²SCAN+rVV10 passed none and missed 1, as the members' records say. A doped cell is one arrangement in one shape of cell, either of which can decide the sign of a change."], "members": [{"member": "Nb", "note": "Its own record lists a doubt.", "r²SCAN+rVV10": 154.0, "PBEsol": 179.0, "LDA": 158.0}, {"member": "Ta", "note": "Its own record lists a doubt.", "r²SCAN+rVV10": 133.0, "PBEsol": 153.0, "LDA": 134.0}], "agreement": {"margin": 4.6, "all methods": {"on_each_member's_sign": {"agree": 2, "disagree": 0}, "on_each_pair's_order": {"agree": 1, "disagree": 0}}, "PBEsol against r²SCAN+rVV10": {"on_each_member's_sign": {"agree": 2, "disagree": 0}, "on_each_pair's_order": {"agree": 1, "disagree": 0}, "mean_difference": 22.5, "mean_absolute_difference_as_percent_of_the_mean_size": 15.7, "mean_absolute_difference_in_changes_between_members_as_percent_of_their_mean_size": 23.8}, "LDA against r²SCAN+rVV10": {"on_each_member's_sign": {"agree": 2, "disagree": 0}, "on_each_pair's_order": {"agree": 1, "disagree": 0}, "mean_difference": 2.5, "mean_absolute_difference_as_percent_of_the_mean_size": 1.7, "mean_absolute_difference_in_changes_between_members_as_percent_of_their_mean_size": 14.3}}}, {"quantity": "the gap, in eV", "methods_and_checks": ["DFT in VASP at 0 K, in small ordered cells, from structures that the learned potential PET-MAD proposed. Each functional has its own relaxations, but for the hybrids and any G₀W₀, which are on the r²SCAN+rVV10 structures. Of the checks against measurements that bear on such cells, HSE06 passed 1 and missed none, as the members' records say. A doped cell is one arrangement in one shape of cell, either of which can decide the sign of a change."], "members": [{"member": "Nb", "note": "Its own record lists a doubt.", "r²SCAN+rVV10": 2.12, "PBEsol": 1.75, "LDA": 1.71, "HSE06": 3.11, "dielectric-dependent hybrid": 3.1}, {"member": "Ta", "note": "Its own record lists a doubt.", "r²SCAN+rVV10": 2.02, "PBEsol": 1.7, "LDA": 1.68, "HSE06": 2.99, "dielectric-dependent hybrid": 2.97}], "agreement": {"margin": 0.02, "all methods": {"on_each_member's_sign": {"agree": 2, "disagree": 0}, "on_each_pair's_order": {"agree": 1, "disagree": 0}}, "PBEsol against r²SCAN+rVV10": {"on_each_member's_sign": {"agree": 2, "disagree": 0}, "on_each_pair's_order": {"agree": 1, "disagree": 0}, "mean_difference": -0.345, "mean_absolute_difference_as_percent_of_the_mean_size": 16.7, "mean_absolute_difference_in_changes_between_members_as_percent_of_their_mean_size": 50.0}, "LDA against r²SCAN+rVV10": {"on_each_member's_sign": {"agree": 2, "disagree": 0}, "on_each_pair's_order": {"agree": 1, "disagree": 0}, "mean_difference": -0.375, "mean_absolute_difference_as_percent_of_the_mean_size": 18.1, "mean_absolute_difference_in_changes_between_members_as_percent_of_their_mean_size": 70.0}, "HSE06 against r²SCAN+rVV10": {"on_each_member's_sign": {"agree": 2, "disagree": 0}, "on_each_pair's_order": {"agree": 1, "disagree": 0}, "mean_difference": 0.98, "mean_absolute_difference_as_percent_of_the_mean_size": 47.3, "mean_absolute_difference_in_changes_between_members_as_percent_of_their_mean_size": 20.0}, "dielectric-dependent hybrid against r²SCAN+rVV10": {"on_each_member's_sign": {"agree": 2, "disagree": 0}, "on_each_pair's_order": {"agree": 1, "disagree": 0}, "mean_difference": 0.965, "mean_absolute_difference_as_percent_of_the_mean_size": 46.6, "mean_absolute_difference_in_changes_between_members_as_percent_of_their_mean_size": 30.0}}}]}